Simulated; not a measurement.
{"material": "amorphous TiO₂", "defect": "Bi in place of Ti", "method": "These results are calculated by density functional theory, in the hybrid HSE06 unless a key names another functional. The film is modelled by 6 periodic cells, with no surface, which were chosen from 8 for a low energy and a wide gap. First the learned potential PET-MAD-S 1.6 quenched them from the melt at about 50 K/ps, with springs to keep hot anions from pairing. r²SCAN then aged each by keeping whichever of over 100 local disturbances lowered it, and r²SCAN+rVV10 relaxed it to zero stress. Plain r²SCAN then relaxed its atoms once more. Each site is a random Ti atom of a cell. The film only relaxes about the defect, and isn't melted or annealed with it, so an impurity that was there during growth may be bonded otherwise. Our plane-wave PAW DFT code relaxed each charge at fixed volume and spin, first in r²SCAN (500 eV) from distorted starts and from the neighbouring charges' structures, and then in HSE06 (450 eV) from the best of those, at Γ. Spin–orbit coupling and zero-point motion are left out. Charged cells have Kumagai and Oba's correction, and vertical levels that of Gake et al., both in our own code, with the film's dielectric constants from perturbation theory in r²SCAN, at Γ in one to three of its cells.", "known_error": "In our tests, mostly on vacancies, H and main-group guests in oxides and nitrides, a site's thermodynamic level in HSE06 moved by 0.05 eV in VASP at the same structures (root mean square), by 0.2 in a cell four times as large, and by 0.2 with 60% more starts, which moved a mean of six sites by 0.1. Most hardly moved, and a few by 1 eV or more. Those starts moved HSE06's vertical levels by 0.4 eV, and formation energies in both HSE06 and r²SCAN by 0.2, apart from two sites in Si₃N₄. Where we compared them, HSE06's gaps of such cells lay from about 1.5 eV under measured ones (SiO₂ and AlN) to about 1 over (Nb₂O₅), so whether a level near an edge is in a real film's gap isn't settled.", "check_against_measurements": "In HSE06, eleven vertical levels in amorphous oxides were 0.9 eV from measured absorption, photoemission and detrapping energies (root mean square), which misses our bar of 0.6, though an absorption also has the attraction that these leave out. The error in a change was 1.2 eV, against 2.1 for predicting none. HSE06's thermodynamic levels in two silicate glasses failed against redox potentials in melts: under 80% of pairs were in order, and changes were worse than predicting none. A melt compensates each charge and these cells don't, and the errors follow the defect's charge, by about 1 eV for each unit.", "definitions": "A level is the Fermi level at which two relaxed charges are equal in energy, whatever barrier lies between them. A vertical level keeps the atoms of its first charge, and has no attraction between electron and hole. Each method's edges are its own highest filled and lowest empty levels of the same cell with nothing added. They can be tail states, and they and the film's own traps can lie on the miscoordinated atoms that a fast quench leaves. U is the level at which a charge gains an electron less that at which it loses one. It is given only at sites where every carrier is on or beside the defect, and the spin on the Bi changes in both steps with no bond between anions made or broken, so its mean needn't be the difference of the mean levels. A carrier counts as spread if under about half of it lies in a sphere of 15 atoms' volume. So small a cell can't hold a shallow, hydrogen-like state. A state with no unpaired electron is spin-restricted. Each method has its own state of each charge, which is the lowest that it found, except that one with a spread carrier has to be 0.7 eV lower to count, and one with a carrier trapped elsewhere 0.5 eV. Charges that weren't tried can be lower, as the film itself can trap further carriers. A bond is any contact within 0.45 Å of the covalent radii's sum that no third atom bridges at over 80°. Formation energies have the Fermi level at the method's own valence edge, and exchange atoms with rhombohedral Bi and ω-Ti. They leave out what the glass itself gained, where undoing the defect shows a gain. If the Bi held all the change, its formal valence would be the charge plus 4. An atom's spin or share is that in its Voronoi cell.", "charges_tried": ["+1", "0", "−1", "−2"], "site": "3 of 6", "place_angstrom": [6.04, 1.59, 7.64], "bonds_of_the_Ti_that_was_there_in_r2scan": "O at 1.88, O at 1.88, O at 1.92, O at 2.00, O at 2.00, O at 2.09 Å", "the_host_cells_atoms_by_number_of_bonds_in_r2scan": {"O": {"2": 15, "3": 51, "4": 6}, "Ti": {"5": 11, "6": 23, "7": 2}}, "structure_before_relaxing_made_from_the_r2scan_host": {"lattice_angstrom": [[10.487, 0.106, 0.014], [0.114, 10.981, 0.241], [0.017, 0.239, 10.713]], "positions_angstrom": {"O1": [6.76, 10.45, 10.22], "O2": [5.53, 4.83, 2.28], "O3": [4.77, 5.55, 10.15], "O4": [4.25, 8.07, 8.54], "O5": [6.57, 1.28, 1.33], "O6": [2.35, 3.66, 6.35], "O7": [2.44, 10.53, 4.53], "O8": [7.01, 5.62, 9.1], "O9": [0.89, 9.74, 0.11], "O10": [2.96, 9.18, 2.09], "O11": [5.14, 6.14, 7.32], "O12": [2.54, 11.28, 7.85], "O13": [1.26, 11.02, 2.43], "O14": [10.51, 5.24, 1.99], "O15": [5.25, 8.4, 5.93], "O16": [8.03, 5.24, 6.68], "O17": [10.33, 3.77, 10.89], "O18": [1.51, 1.32, -0.18], "O19": [10.34, 4.93, 7.31], "O20": [3.52, 6.74, 1.22], "O21": [10.3, 7.32, 6.8], "O22": [0.78, 2.41, 7.95], "O23": [7.03, 9.34, 4.1], "O24": [3.74, 6.77, 4.85], "O25": [6.07, 3.58, 7.82], "O26": [4.7, 3.18, 0.64], "O27": [0.74, 2.7, 3.22], "O28": [9.84, 6.08, 9.46], "O29": [2.83, 9.12, 6.83], "O30": [0.33, 7.08, 0.6], "O31": [8.21, 10.33, 1.95], "O32": [8.21, 3.77, 2.57], "O33": [4.35, 1.87, 6.59], "O34": [9.52, 1.55, 1.7], "O35": [2.28, 6.34, 6.64], "O36": [9.49, 0.78, 10.05], "O37": [1.32, 7.17, 3.48], "O38": [3.7, 0.89, 0.93], "O39": [1.83, 5.41, 9.43], "O40": [3.73, 10.24, 10.18], "O41": [3.15, 4.97, 3.31], "O42": [10.23, 10.97, 6.58], "O43": [1.46, 1.49, 5.5], "O44": [0.58, 9.13, 5.17], "O45": [6.75, 1.93, 5.93], "O46": [3.51, 2.12, 3.72], "O47": [2.32, 4.02, 0.86], "O48": [6.95, 8.31, 8.52], "O49": [8.75, 9.08, 10.48], "O50": [0.47, 4.95, 4.96], "O51": [6.54, 6.06, 4.81], "O52": [5.69, 9.83, 1.75], "O53": [7.14, 3.56, 0.11], "O54": [5.52, 7.39, 3.0], "O55": [8.14, 7.61, 2.1], "O56": [1.34, 7.93, 8.83], "O57": [5.59, 1.83, 9.49], "O58": [9.43, 2.62, 5.8], "O59": [5.1, 4.12, 5.14], "O60": [5.49, 11.17, 4.68], "O61": [5.88, 7.73, 0.26], "O62": [5.42, 10.62, 7.65], "O63": [3.34, 3.02, 9.01], "O64": [6.24, 2.22, 3.41], "O65": [7.73, 0.83, 7.91], "O66": [9.6, 9.26, 8.29], "O67": [8.37, 7.79, 5.57], "O68": [8.86, 3.25, 8.81], "O69": [8.22, 0.63, 4.18], "O70": [10.38, 9.05, 2.5], "O71": [9.11, 6.4, 3.88], "O72": [7.87, 10.01, 6.6], "Ti73": [10.1, 7.09, 2.41], "Ti74": [6.88, 0.27, 3.06], "Ti75": [0.61, 5.41, 10.81], "Ti76": [2.98, 2.71, 10.76], "Ti77": [8.49, 1.1, 5.98], "Ti78": [5.48, 0.38, 0.22], "Ti79": [4.95, 5.67, 3.89], "Ti80": [7.42, 7.51, 3.91], "Ti81": [9.43, 6.11, 5.74], "Ti82": [3.8, 7.49, 6.71], "Ti83": [4.58, 8.16, 1.65], "Ti84": [1.9, 1.37, 3.67], "Ti85": [1.07, 6.27, 8.04], "Ti86": [3.83, 9.94, 8.34], "Ti87": [7.85, 9.9, 8.75], "Ti88": [0.51, 3.39, 6.18], "Ti89": [2.47, 10.56, 0.81], "Ti90": [1.44, 9.22, 3.44], "Ti91": [1.59, 10.61, 6.23], "Ti92": [5.01, 2.14, 4.78], "Ti93": [0.11, 8.61, 9.93], "Ti94": [6.15, 4.94, 6.49], "Ti95": [5.8, 7.1, 9.22], "Ti96": [2.7, 2.28, 7.46], "Ti97": [3.92, 4.97, 1.14], "Ti98": [9.79, -0.08, 1.13], "Ti99": [6.17, 9.84, 5.77], "Ti100": [9.58, 9.05, 6.4], "Ti101": [9.91, 3.35, 2.09], "Ti102": [5.78, 3.96, 9.72], "Ti103": [6.61, 3.27, 1.87], "Ti104": [2.11, 5.84, 4.5], "Ti105": [8.69, 4.97, 8.52], "Ti106": [7.34, 8.94, 0.95], "Ti107": [10.29, 2.3, 9.58], "Bi108": [6.04, 1.59, 7.64]}}, "gap_in_hse06_ev": 4.27, "gap_in_r2scan_ev": 3.01, "levels": [{"charges": "+1/0", "above_valence_edge_in_hse06_ev": 2.59, "below_conduction_edge_in_hse06_ev": 1.68, "above_valence_edge_in_r2scan_ev": 1.72}, {"charges": "0/−1", "above_valence_edge_in_hse06_ev": 1.68, "below_conduction_edge_in_hse06_ev": 2.59, "above_valence_edge_in_r2scan_ev": 0.99}, {"charges": "−1/−2", "above_valence_edge_in_hse06_ev": 3.57, "below_conduction_edge_in_hse06_ev": 0.7, "above_valence_edge_in_r2scan_ev": 2.83, "notes_on_hse06": ["Here a carrier lies mainly on the film's atoms beyond the defect's first neighbours at charge −2, in a trap that the film has anyway or that the defect made."]}, {"charges": "+1/−1", "above_valence_edge_in_hse06_ev": 2.13, "below_conduction_edge_in_hse06_ev": 2.13, "above_valence_edge_in_r2scan_ev": 1.35}], "vertical_levels": [{"from_charge": "+1", "to_charge": "0", "above_valence_edge_in_hse06_ev": 3.72, "below_conduction_edge_in_hse06_ev": 0.54}, {"from_charge": "0", "to_charge": "+1", "above_valence_edge_in_hse06_ev": 1.25, "below_conduction_edge_in_hse06_ev": 3.02}, {"from_charge": "0", "to_charge": "−1", "above_valence_edge_in_hse06_ev": 2.89, "below_conduction_edge_in_hse06_ev": 1.38}, {"from_charge": "−1", "to_charge": "0", "above_valence_edge_in_hse06_ev": 0.6, "below_conduction_edge_in_hse06_ev": 3.67}], "u_by_charge_in_hse06_ev": {"0": -0.91}, "states_in_hse06": [{"charge": "+1", "unpaired_electrons": 0, "lowest_of_the_charges_tried_at_fermi_levels": "below 2.13 eV", "formation_energy_in_r2scan_ev": 6.4, "correction_included_in_hse06_ev": 0.18, "bonds_of_the_added_Bi": "O at 1.99, O at 2.00, O at 2.05, O at 2.10, O at 2.12, O at 2.16 Å", "unpaired_electrons_tried_in_either_method": [0], "starts": {"HSE06": 1, "r²SCAN": 9}, "largest_force_ev_per_angstrom": 0.013, "relaxed_positions_of_atoms_that_moved_over_0.15_angstrom": {"O57": [5.57, 1.92, 9.63], "O65": [7.91, 0.79, 7.94], "Ti102": [5.82, 4.09, 9.8]}}, {"charge": "0", "unpaired_electrons": 1, "carriers": "on or beside the defect", "formation_energy_in_r2scan_ev": 8.11, "bonds_of_the_added_Bi": "O at 2.08, O at 2.14, O at 2.16, O at 2.19, O at 2.24, O at 2.32 Å", "atoms_with_most_spin": [{"atom": "O57", "spin": 0.24, "from_the_added_atom_angstrom": 2.1, "bonds": "Ti at 1.95, Bi at 2.14, Ti at 2.17, Ti at 2.35 Å"}, {"atom": "Bi108", "spin": 0.2}, {"atom": "O65", "spin": 0.14, "from_the_added_atom_angstrom": 2.2, "bonds": "Ti at 1.98, Ti at 2.03, Bi at 2.16 Å"}, {"atom": "O45", "spin": 0.11, "from_the_added_atom_angstrom": 2.1, "bonds": "Ti at 1.93, Bi at 2.08, Ti at 2.10 Å"}], "other_minima": [{"uncorrected_energy_over_this_in_hse06_ev": 0.08, "unpaired_electrons": 1}], "unpaired_electrons_tried_in_either_method": [1], "starts": {"HSE06": 2, "r²SCAN": 17}, "largest_force_ev_per_angstrom": 0.018, "relaxed_positions_of_atoms_that_moved_over_0.15_angstrom": {"O1": [6.7, 10.59, 10.16], "O6": [2.32, 3.7, 5.99], "O14": [10.67, 5.19, 2.0], "O15": [5.11, 8.39, 5.81], "O22": [0.75, 2.47, 7.81], "O24": [3.71, 6.51, 4.97], "O25": [6.12, 3.74, 7.94], "O34": [9.52, 1.54, 1.88], "O35": [2.29, 6.22, 6.78], "O36": [9.54, 0.94, 10.19], "O41": [3.24, 4.84, 3.3], "O47": [2.36, 3.89, 0.75], "O55": [7.95, 7.65, 2.08], "O57": [5.3, 2.05, 9.8], "O62": [5.25, 10.45, 7.55], "O63": [3.2, 2.95, 8.77], "O64": [6.39, 2.24, 3.47], "O65": [8.01, 0.75, 7.93], "Ti73": [10.37, 7.05, 2.5], "Ti76": [3.17, 2.65, 10.58], "Ti78": [5.5, 0.37, 0.38], "Ti86": [3.71, 9.84, 8.32], "Ti96": [2.63, 2.15, 7.26], "Ti97": [3.82, 4.85, 1.37], "Ti102": [5.85, 4.15, 9.86], "Ti103": [6.73, 3.33, 1.96], "Ti104": [2.31, 5.2, 4.92], "Bi108": [6.01, 1.55, 7.84]}}, {"charge": "−1", "unpaired_electrons": 0, "carriers": "on or beside the defect", "lowest_of_the_charges_tried_at_fermi_levels": "above 2.13 eV and below 3.57 eV", "formation_energy_in_r2scan_ev": 9.1, "correction_included_in_hse06_ev": -0.12, "bonds_of_the_added_Bi": "O at 2.13, O at 2.27, O at 2.27, O at 2.28, O at 2.34, O at 2.41 Å", "unpaired_electrons_tried_in_either_method": [0, 2], "starts": {"HSE06": 1, "r²SCAN": 35}, "largest_force_ev_per_angstrom": 0.014, "relaxed_positions_of_atoms_that_moved_over_0.15_angstrom": {"O1": [6.71, 10.63, 10.17], "O2": [5.39, 4.57, 2.13], "O3": [4.89, 5.68, 10.03], "O4": [4.29, 8.22, 8.54], "O5": [6.39, 1.3, 1.32], "O6": [2.3, 3.85, 6.03], "O8": [7.21, 5.86, 9.14], "O9": [0.66, 9.74, 0.26], "O10": [2.78, 9.06, 2.18], "O11": [5.27, 6.39, 7.3], "O14": [10.82, 5.09, 2.02], "O15": [5.0, 8.59, 5.76], "O16": [8.04, 5.37, 6.54], "O18": [1.49, 1.23, -0.39], "O20": [3.29, 6.49, 0.97], "O21": [10.17, 7.33, 6.99], "O22": [0.7, 2.5, 7.79], "O24": [3.86, 6.45, 5.12], "O25": [6.11, 3.95, 7.8], "O26": [4.81, 3.08, -0.01], "O29": [2.8, 9.25, 7.02], "O33": [4.31, 1.98, 6.47], "O34": [9.39, 1.57, 1.84], "O35": [2.25, 6.49, 6.79], "O36": [9.44, 0.95, 10.17], "O37": [1.48, 7.11, 3.68], "O38": [3.51, 0.79, 1.09], "O40": [3.43, 9.67, 10.52], "O44": [0.68, 9.03, 5.36], "O45": [6.75, 1.73, 5.98], "O47": [2.51, 3.68, 0.71], "O48": [6.99, 8.46, 8.43], "O51": [6.48, 6.26, 4.63], "O54": [4.97, 7.3, 2.76], "O55": [7.68, 7.6, 2.05], "O56": [1.27, 7.95, 8.99], "O57": [4.25, 0.84, 9.45], "O59": [5.32, 4.12, 5.07], "O61": [5.74, 7.81, 0.12], "O62": [5.32, 10.56, 7.56], "O63": [3.14, 3.08, 8.7], "O64": [6.46, 2.22, 3.44], "O65": [8.09, 0.77, 7.9], "O67": [8.57, 7.89, 5.43], "O70": [10.36, 8.84, 2.71], "Ti73": [10.53, 6.88, 2.63], "Ti76": [3.12, 2.41, 10.4], "Ti78": [5.29, 0.22, 0.36], "Ti79": [4.85, 5.77, 3.69], "Ti83": [4.15, 8.03, 1.29], "Ti86": [3.79, 10.14, 8.56], "Ti87": [7.96, 10.0, 8.8], "Ti88": [0.37, 3.36, 6.11], "Ti89": [2.32, 10.47, 0.95], "Ti90": [1.38, 9.09, 3.58], "Ti92": [5.16, 2.2, 4.75], "Ti93": [0.0, 8.57, 10.09], "Ti94": [6.16, 5.14, 6.34], "Ti95": [5.85, 7.29, 9.09], "Ti96": [2.66, 2.3, 7.19], "Ti97": [3.96, 4.76, 0.83], "Ti102": [6.09, 4.36, 9.64], "Ti104": [2.29, 5.4, 4.9], "Ti105": [8.78, 5.05, 8.39], "Ti106": [7.17, 8.9, 0.94], "Bi108": [5.98, 1.62, 7.97]}}, {"charge": "−2", "unpaired_electrons": 1, "carriers": "some trapped elsewhere in the film", "lowest_of_the_charges_tried_at_fermi_levels": "above 3.57 eV", "formation_energy_in_r2scan_ev": 11.93, "correction_included_in_hse06_ev": -0.25, "bonds_of_the_added_Bi": "O at 2.13, O at 2.24, O at 2.28, O at 2.31, O at 2.34, O at 2.40 Å", "atoms_with_most_spin": [{"atom": "Ti88", "spin": 0.6, "from_the_added_atom_angstrom": 5.6, "bonds": "O at 1.83, O at 1.97, O at 1.99, O at 2.04, O at 2.08, O at 2.26 Å"}, {"atom": "Ti96", "spin": 0.19, "from_the_added_atom_angstrom": 3.5, "bonds": "O at 1.80, O at 1.89, O at 1.96, O at 1.99, O at 2.01, O at 2.13 Å"}], "other_minima": [{"uncorrected_energy_over_this_in_hse06_ev": 0.2, "unpaired_electrons": 1}, {"uncorrected_energy_over_this_in_hse06_ev": 0.28, "unpaired_electrons": 1}], "unpaired_electrons_tried_in_either_method": [1], "starts": {"HSE06": 3, "r²SCAN": 33}, "largest_force_ev_per_angstrom": 0.039, "relaxed_positions_of_atoms_that_moved_over_0.15_angstrom": {"O1": [6.68, 10.64, 10.17], "O2": [5.4, 4.57, 2.12], "O3": [4.9, 5.69, 10.03], "O5": [6.37, 1.31, 1.32], "O6": [2.36, 3.88, 6.02], "O8": [7.22, 5.87, 9.14], "O9": [0.64, 9.74, 0.25], "O10": [2.77, 9.08, 2.16], "O11": [5.29, 6.4, 7.29], "O14": [10.81, 5.1, 2.02], "O15": [5.01, 8.59, 5.76], "O16": [8.05, 5.36, 6.54], "O18": [1.47, 1.23, -0.36], "O20": [3.28, 6.5, 0.94], "O21": [10.17, 7.36, 6.99], "O24": [3.86, 6.46, 5.12], "O25": [6.11, 3.96, 7.8], "O26": [4.8, 3.09, -0.03], "O29": [2.8, 9.23, 6.99], "O33": [4.26, 1.97, 6.47], "O34": [9.39, 1.58, 1.81], "O35": [2.24, 6.5, 6.78], "O36": [9.42, 0.92, 10.16], "O37": [1.49, 7.17, 3.63], "O38": [3.5, 0.8, 1.1], "O40": [3.41, 9.68, 10.5], "O44": [0.65, 9.04, 5.33], "O45": [6.7, 1.71, 5.97], "O47": [2.5, 3.71, 0.7], "O48": [6.97, 8.48, 8.45], "O51": [6.48, 6.27, 4.62], "O52": [5.54, 9.79, 1.71], "O54": [4.94, 7.31, 2.75], "O55": [7.65, 7.61, 2.05], "O56": [1.26, 7.98, 8.98], "O57": [4.22, 0.86, 9.46], "O59": [5.32, 4.12, 5.07], "O61": [5.72, 7.82, 0.12], "O62": [5.29, 10.55, 7.57], "O63": [3.09, 3.09, 8.69], "O64": [6.43, 2.22, 3.45], "O65": [8.06, 0.79, 7.91], "O67": [8.57, 7.9, 5.42], "O68": [8.85, 3.42, 8.8], "O70": [10.33, 8.86, 2.69], "O71": [9.15, 6.46, 3.74], "Ti73": [10.53, 6.9, 2.62], "Ti76": [3.12, 2.43, 10.36], "Ti78": [5.28, 0.24, 0.36], "Ti79": [4.83, 5.77, 3.68], "Ti83": [4.13, 8.04, 1.27], "Ti85": [1.05, 6.38, 8.14], "Ti86": [3.76, 10.13, 8.54], "Ti87": [7.94, 10.04, 8.8], "Ti89": [2.31, 10.5, 0.93], "Ti90": [1.37, 9.11, 3.56], "Ti93": [-0.02, 8.58, 10.08], "Ti94": [6.17, 5.14, 6.33], "Ti95": [5.85, 7.3, 9.08], "Ti96": [2.54, 2.31, 7.17], "Ti97": [3.95, 4.77, 0.83], "Ti102": [6.11, 4.37, 9.64], "Ti104": [2.3, 5.38, 4.93], "Ti105": [8.8, 5.08, 8.39], "Ti106": [7.15, 8.91, 0.93], "Bi108": [5.91, 1.63, 7.95]}}]}